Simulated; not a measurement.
{"film": "amorphous In–Ga oxide (In:Ga = 3:1)", "defect": "two H in an oxygen vacancy", "method": "Plane-wave PAW DFT in VASP 6.6.1, with the potentials In_d, Ga_d_GW, Zn, O and H, at 450 eV, in a periodic amorphous cell of about 72 metal atoms, made self-consistent at the one k-point (¼, ¼, ¼). Each run begins with a rough one in PBEsol, which in a charged cell gives a BRMIX warning, as it starts from neutral atoms. Every run is a single point at a structure that r²SCAN relaxed in our DFT code, in a cell that a learned potential had quenched. A defect's structure is a minimum from a search about one site. It needn't be the lowest there, nor its charge the stable one. The cell has one defect for about 100 O, and a uniform background cancels any charge. Its O are matched to the perfect film's by the least movement, which also names any vacant site, and a distance from the defect is from the nearest of that site and its H. r²SCAN and LAK are meta-GGAs, and HSE06 is a screened hybrid. A quadrupole coupling, as NMR sees it, is C_Q = eQV_zz/h, where V_zz is the largest principal value in size of the electric field gradient at the nucleus, with the atoms at rest and no spin. η is that tensor's asymmetry, from 0 to 1, and near 1 the sign of C_Q means little. Q is 2.85783 for ²H, −25.58 for ¹⁷O, 772 for ¹¹⁵In, 107 for ⁷¹Ga and 122 for ⁶⁷Zn, in mb (Pyykkö, Mol. Phys. 116, 1328, 2018), the last good to 8%. The cores are frozen, so their polarisation is left out. The atoms described are any H, any hydroxyl's O, the nearest metal to any H on metal and, where electrons are trapped, the nearby metal or pair of metals whose spheres gain most s electrons in r²SCAN. Beside an H, those must also match the metals that hold the electrons in our DFT code. If that leaves no O or no metal, the most changed one is added, which is that within 4 Å whose 1s level the defect moves most, up or down. In, Ga and Zn count as bonded to O within 2.65, 2.35 and 2.5 Å, and to H within 2.45, 2.2 and 2.25, and H to O within 1.3.", "film's_making": "The film is modelled by 8 cubic, periodic and stoichiometric cells of 180 atoms, with no surface and no hydrogen of their own. A learned potential cooled each from a melt, at 10 K/ps from 1,900 to 700 K, at no pressure. r²SCAN relaxed the cells to zero pressure, though a cube keeps a shear stress of about 1 GPa, and aged them: it put a vacancy (neutral, and +2) or a proton at each O, or a hydride beside each metal atom, relaxed, undid that and relaxed again, and kept any form that was over 0.04 eV lower with no O–O or metal–metal bond. A wider search can still find lower ones. A sputtered or ALD film isn't made so, and its structure may differ.", "known_errors": "Against PySCF's r²SCAN with all electrons in 11 small molecules, the gradients at In, Ga and Zn were on average 10 to 12% too small with the usual potentials, and 2 to 4% with semicore ones, which free the next s and p shells. With either they were about 4% too small at O, and 3% too large at H. In four cells of amorphous InGaZnO₄, semicore potentials raised In's by 10%, Ga's by 9% and Zn's by 4%. No value here is corrected for that. In five defects' cells with the usual potentials, a cutoff of 600 eV or four k-points moved an element's in r²SCAN by under 1% on average. No larger cell was tried, and no second code has repeated a film.", "lab_check": "Against seven measured couplings of Zn, Ga and O in crystalline oxides and hydroxides, r²SCAN's median miss was 20%, which misses our bar of 15%, LAK's 20% and HSE06's 18%. r²SCAN's were 20 to 26% too small at three Ga, 43% at the one Zn, and up to 17% too large at three O. With semicore potentials, which we tried afterwards, its median miss was 18%. We found none at In or H, or in a film.", "series": "Quadrupole couplings: pairs of H in oxygen vacancies in amorphous In–Ga oxide (In:Ga = 3:1)", "cell": {"name": "cell 8, site 91", "atoms_with_no_defect": "In54 Ga18 O108", "side_Å": 13.25, "film's_density_g/cm³": 6.51}, "charge": "+2", "hydrogen_is": "one H on metal and a hydroxyl", "metals_about_the_vacant_site_in_the_perfect_film": "In3Ga", "atoms_within_4_Å_of_the_defect_or_described_below,_by_their_numbers_in_this_cell,_xyz_in_Å": "the vacant site: -0.28 0.09 0.02; H 179: 0.00 0.00 0.00; H 180: -2.44 1.81 -1.31; O 134: -2.92 2.20 -0.52; O 139: -1.71 1.16 -2.72; Ga 62: 0.55 -1.47 0.99; In 17: 1.36 1.41 0.00; In 29: -0.71 -0.67 -1.97; In 44: -2.02 1.21 1.18; Ga 61: -4.83 1.77 -1.08; O 87: -0.16 2.13 1.34; O 104: -0.25 -2.37 -0.59; O 144: -2.73 -0.57 0.12; O 80: 1.12 0.36 -2.27; O 167: 0.32 -0.44 2.58; O 99: 2.34 -1.29 0.39; O 172: -4.54 0.27 -2.15; In 26: -0.83 3.01 -3.16; O 176: -1.10 4.33 -1.56; O 95: -4.76 3.55 -1.69; In 0: -3.11 4.65 -0.95; In 6: -3.30 0.11 -3.86; O 177: 2.62 1.20 1.92; O 155: -2.43 -0.20 2.80; O 131: -0.06 -2.90 2.06; In 19: 0.79 1.52 3.15; O 147: 3.24 1.24 -0.93; O 166: 1.34 3.19 -1.05; O 102: -2.43 3.80 -4.36; O 114: -5.51 1.50 0.65; In 16: 3.05 -0.72 -1.93; O 171: -2.49 -1.63 -2.79; In 27: -3.88 -1.69 -1.26; O 108: 0.00 -2.22 -3.23; O 178: -3.19 2.34 2.52", "nuclei": [{"nucleus": "²H of atom 179", "is": "an H on metal", "neighbours_(and_how_many_O_each_metal_has)": "Ga at 1.86 Å (4 O), In at 1.96 Å (5 O), In at 2.20 Å (5 O); nearest O at 2.46 and 2.52 Å", "C_Q_MHz": {"r²SCAN": -0.025, "LAK": -0.026, "HSE06": -0.027}, "η": {"r²SCAN": 0.79, "LAK": 0.78, "HSE06": 0.76}}, {"nucleus": "²H of atom 180", "is": "a hydroxyl's H", "neighbours_(and_how_many_O_each_metal_has)": "nearest O at 1.002 and 1.71 Å; its O has Ga at 2.04 Å (5 O), In at 2.17 Å (5 O), In at 2.49 Å (5 O)", "C_Q_MHz": {"r²SCAN": 0.191, "LAK": 0.189, "HSE06": 0.191}, "η": {"r²SCAN": 0.05, "LAK": 0.05, "HSE06": 0.05}}, {"nucleus": "¹⁷O of atom 134", "is": "a hydroxyl's O", "neighbours_(and_how_many_O_each_metal_has)": "Ga at 2.04 Å (5 O), In at 2.17 Å (5 O), In at 2.49 Å (5 O); H at 1.002 Å", "from_the_defect_Å": 1.0, "in_the_perfect_film": "Ga at 1.94 Å (5 O), In at 2.17 Å (6 O), In at 2.26 Å (5 O), In at 2.26 Å (5 O)", "moved_from_there_Å": 0.65, "in_the_perfect_film_in_r²SCAN": {"C_Q_MHz": 1.9, "η": 0.88}, "C_Q_MHz": {"r²SCAN": -4.41, "LAK": -4.73, "HSE06": -4.4}, "η": {"r²SCAN": 0.77, "LAK": 0.68, "HSE06": 0.79}}, {"nucleus": "⁷¹Ga of atom 62", "is": "the nearest metal to an H on metal", "neighbours": "O at 1.89, 1.89, 1.91 and 1.99 Å; H at 1.86 Å; nearest metal In at 3.10 Å", "from_the_defect_Å": 1.86, "in_the_perfect_film": "O at 1.90, 1.91, 1.93, 1.96 and 2.07 Å; nearest metal In at 3.12 Å", "moved_from_there_Å": 0.12, "in_the_perfect_film_in_r²SCAN": {"C_Q_MHz": -12.6, "η": 0.62}, "C_Q_MHz": {"r²SCAN": 18.6, "LAK": 18.8, "HSE06": 19.6}, "η": {"r²SCAN": 0.41, "LAK": 0.41, "HSE06": 0.4}}], "other_atoms_within_4_Å": {"columns": "the atom (and its neighbours), its distance from the defect in Å, C_Q in MHz in the perfect film in r²SCAN, the same here in r²SCAN, LAK and HSE06, and η here in r²SCAN", "rows": ["O 139 (In3) 1.71 5.40 4.08 3.81 4.34 0.59", "In 17 (5 O and 1 H, was 5 O) 1.96 -200 -245 -242 -257 0.95", "In 29 (5 O and 1 H, was 6 O) 2.17 -134 215 213 226 0.51", "In 44 (5 O, was 6 O) 2.38 106 -102 -102 -110 0.82", "Ga 61 (5 O) 2.40 14.1 11.3 11.8 11.9 0.69", "O 87 (In3) 2.44 1.98 4.03 3.73 4.19 0.80", "O 104 (In2Ga2) 2.46 -3.34 3.25 -3.09 3.43 0.98", "O 144 (In3) 2.54 4.97 4.98 4.62 5.27 0.69", "O 80 (In3Ga, was In2Ga) 2.56 3.29 2.95 2.80 3.10 0.66", "O 167 (In2Ga) 2.64 4.86 5.24 4.88 5.49 0.83", "O 99 (In3Ga) 2.70 -1.92 -2.18 -2.15 -2.20 0.54", "O 172 (In3Ga) 2.73 -2.98 -2.57 -2.46 -2.67 0.35", "In 26 (4 O) 2.73 219 194 191 206 0.89", "O 176 (In2Ga) 2.87 6.20 6.34 5.87 6.59 0.42", "O 95 (In2Ga) 2.92 4.35 4.79 4.33 5.10 0.38", "In 0 (5 O) 2.94 198 232 229 245 0.78", "In 6 (6 O) 3.18 127 153 152 160 0.31", "O 177 (In3Ga) 3.46 2.94 2.66 2.57 2.73 0.44", "O 155 (In4) 3.53 -1.68 -1.68 -1.59 -1.76 0.28", "O 131 (In3Ga) 3.56 -2.70 -2.28 -2.16 -2.37 0.55", "In 19 (6 O) 3.58 249 214 213 227 0.92", "O 147 (In4) 3.59 2.67 2.58 2.44 2.71 0.93", "O 166 (In2Ga) 3.62 4.13 4.13 3.72 4.45 0.15", "O 102 (In2Ga) 3.63 5.96 5.86 5.37 6.15 0.33", "O 114 (InGa2, was In2Ga2) 3.65 -4.12 4.33 4.09 4.52 0.92", "In 16 (6 O) 3.68 258 235 231 244 0.19", "O 171 (In3Ga) 3.74 2.32 2.14 2.07 2.17 0.48", "In 27 (6 O, was 5 O) 3.78 -115 -133 -133 -140 0.95", "O 108 (In2Ga2) 3.92 -0.89 1.03 1.05 1.01 0.03", "O 178 (In4) 3.94 2.07 3.04 2.79 3.23 0.32"]}, "run_times": ["r²SCAN ground state, with core levels and field gradients, in VASP, 2 runs (180 to 181 atoms): 496 to 679 s each on 16 vCPUs (AMD EPYC, Intel Xeon).", "LAK ground state, with core levels and field gradients, in VASP (181 atoms): 802 s on 16 vCPUs (Intel Xeon).", "HSE06 ground state, with core levels and field gradients, in VASP (181 atoms): 3,157 s on 16 vCPUs (AMD EPYC)."]}